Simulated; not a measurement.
{"formula": "Zn3In2O6", "space_group": "R3m", "property": "infrared spectrum", "method": {"name": "r²SCAN, from the harmonic vibrations at Γ and the Born charges", "program": "dft", "known_error": "In our tests of r²SCAN on 200 measured infrared and Raman lines of 41 crystals, half of the frequencies were within 1.6% and nine in ten within 7%, soft ones worst, but no intensity was compared with a measurement."}, "notes": ["By symmetry, the optical modes are 10A1 + 10E, seen in both Raman and infrared spectra.", "Only a few kinds of bond are examined in naming a mode's motion, so it may also stretch others.", "The lines are at their harmonic, transverse frequencies. Stability away from Γ wasn't calculated. Intensities are areas, averaged over directions and for a mole of the formula as it's written. A relative one has the largest as 100. Brackets give the direction of the field that is absorbed. Only the main shares of the kinetic energy are given.", "The remaining notes are on the crystal's structure and ground state.", "The gap of an oxide of Zn, Cd, In or tetravalent Sn in r²SCAN is often half the real one."], "caution": "The crystal's structure or ground state is in some doubt; see the notes after the results.", "values": {"infrared_active_lines": 20, "strongest_line_cm-1": 310, "its_intensity_km_per_mol": 1849, "total_intensity_km_per_mol": 6159, "highest_polar_longitudinal_frequency_cm-1": 742, "lines": [{"frequency_cm-1": 54, "symmetry": "E (⊥ c)", "relative_intensity": 0, "raman_active": true, "kinetic_energy": "In 71%, O 16%"}, {"frequency_cm-1": 67, "symmetry": "E (⊥ c)", "relative_intensity": 0, "raman_active": true, "kinetic_energy": "Zn 78%"}, {"frequency_cm-1": 90, "symmetry": "E (⊥ c)", "relative_intensity": 0, "raman_active": true, "kinetic_energy": "Zn 72%, In 17%"}, {"frequency_cm-1": 102, "symmetry": "A1 (∥ c)", "relative_intensity": 10, "raman_active": true, "kinetic_energy": "In 54%, O 34%"}, {"frequency_cm-1": 106, "symmetry": "E (⊥ c)", "relative_intensity": 0, "raman_active": true, "kinetic_energy": "Zn 60%, In 31%"}, {"frequency_cm-1": 149, "symmetry": "A1 (∥ c)", "relative_intensity": 0, "raman_active": true, "kinetic_energy": "Zn 75%"}, {"frequency_cm-1": 201, "symmetry": "A1 (∥ c)", "relative_intensity": 26, "raman_active": true, "kinetic_energy": "O 57%, Zn 27%, In 17%"}, {"frequency_cm-1": 228, "symmetry": "A1 (∥ c)", "relative_intensity": 8, "raman_active": true, "kinetic_energy": "Zn 57%, In 30%"}, {"frequency_cm-1": 241, "symmetry": "A1 (∥ c)", "relative_intensity": 1, "raman_active": true, "kinetic_energy": "Zn 61%, In 34%"}, {"frequency_cm-1": 310, "symmetry": "E (⊥ c)", "relative_intensity": 100, "raman_active": true, "kinetic_energy": "O 84%", "motion": "stretches In–O"}, {"frequency_cm-1": 327, "symmetry": "E (⊥ c)", "relative_intensity": 47, "raman_active": true, "kinetic_energy": "O 86%", "motion": "stretches Zn–O and In–O"}, {"frequency_cm-1": 336, "symmetry": "E (⊥ c)", "relative_intensity": 25, "raman_active": true, "kinetic_energy": "O 90%", "motion": "stretches Zn–O"}, {"frequency_cm-1": 345, "symmetry": "E (⊥ c)", "relative_intensity": 7, "raman_active": true, "kinetic_energy": "O 91%", "motion": "stretches Zn–O and In–O"}, {"frequency_cm-1": 361, "symmetry": "E (⊥ c)", "relative_intensity": 6, "raman_active": true, "kinetic_energy": "O 89%", "motion": "stretches Zn–O"}, {"frequency_cm-1": 424, "symmetry": "A1 (∥ c)", "relative_intensity": 59, "raman_active": true, "kinetic_energy": "O 89%", "motion": "stretches In–O and Zn–O"}, {"frequency_cm-1": 508, "symmetry": "A1 (∥ c)", "relative_intensity": 0, "raman_active": true, "kinetic_energy": "O 97%", "motion": "stretches In–O"}, {"frequency_cm-1": 539, "symmetry": "A1 (∥ c)", "relative_intensity": 0, "raman_active": true, "kinetic_energy": "O 90%", "motion": "stretches Zn–O"}, {"frequency_cm-1": 587, "symmetry": "A1 (∥ c)", "relative_intensity": 4, "raman_active": true, "kinetic_energy": "O 91%", "motion": "stretches Zn–O and In–O"}, {"frequency_cm-1": 626, "symmetry": "A1 (∥ c)", "relative_intensity": 0, "raman_active": true, "kinetic_energy": "O 93%", "motion": "stretches Zn–O"}, {"frequency_cm-1": 714, "symmetry": "E (⊥ c)", "relative_intensity": 38, "raman_active": true, "kinetic_energy": "O 89%", "motion": "stretches In–O"}]}, "structure": {"cell": {"a": 3.409, "c": 41.712}, "sites": [["Zn", "3a", 0, 0, 0], ["Zn", "3a", 0, 0, 0.1312], ["Zn", "3a", 0, 0, 0.5239], ["In", "3a", 0, 0, 0.2619], ["In", "3a", 0, 0, 0.3992], ["O", "3a", 0, 0, 0.0673], ["O", "3a", 0, 0, 0.1784], ["O", "3a", 0, 0, 0.3471], ["O", "3a", 0, 0, 0.452], ["O", "3a", 0, 0, 0.571], ["O", "3a", 0, 0, 0.9536]], "relaxed_in": "r²SCAN", "starting_structure": "a calculated one from the Alexandria database"}, "ground_state": {"method": "r²SCAN", "program": "dft", "energy_above_hull_meV_per_atom": 84, "magnetic_order": "none"}, "notes_on_the_results": {"notes": ["The Born charges, as means over directions and each element's atoms, are 2.18 for Zn, 3.13 for In and −2.13 for O.", "The remaining notes are on the crystal's structure and ground state.", "Another structure of this formula, one from the Materials Project in space group P2_1/m, lies 44 meV per atom below the crystal."]}, "run_times": {"this_property": ["r²SCAN DFPT Γ-point phonons, permittivity and Born charges with their ground state (11 atoms, 196 k-points, further k-points of its own for the field's response): 77 s on 16 vCPUs (Intel Xeon)."]}}